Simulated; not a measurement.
{"formula": "BaCuSi", "space_group": "P2_13", "property": "relaxed structure and formation energy", "method": {"name": "r²SCAN", "program": "dft", "known_error": "On alloys and other crystals with few anions or none in our tests, it missed measured formation enthalpies by 0.05 eV per atom and volumes by 1.5% on average. Its competing phases and elements may have used any of our builds. Put on one zero, their energies agreed within 0.13 meV per atom in nine of ten, but about one magnetic run in fifty ended in another state."}, "notes": ["A learned potential took the relaxation's first steps, and DFT finished it. No distortion of lower symmetry was looked for, except any that an order of spins or orbitals brings, so the crystal may be unstable against one.", "The hull is built from a list of measured and predicted phases of these elements, in the same method. Most of those were relaxed by a learned potential and then loosely by DFT, which in a few left the potential's cell as it was.", "In our tests the cohesive energies of 22 transition metals missed by 0.4 eV per atom on average, and a compound carries its elements' errors in proportion.", "The states at the Fermi level are averaged over about 0.1 eV.", "The formation energy is relative to bcc Ba, fcc Cu and diamond Si."], "caution": "Some of these results are doubtful; see the notes after them.", "structure": {"cell": {"a": 6.618}, "sites": [["Ba", "4a", 0.1244, 0.1244, 0.1244], ["Cu", "4a", 0.3983, 0.3983, 0.3983], ["Si", "4a", 0.8413, 0.8413, 0.8413]], "relaxed_in": "r²SCAN", "before_relaxation": {"source": "a calculated one from the Alexandria database", "space_group": "P2_13", "cell": {"a": 6.662}, "sites": [["Ba", "4a", 0.1217, 0.1217, 0.1217], ["Cu", "4a", 0.3993, 0.3993, 0.3993], ["Si", "4a", 0.8398, 0.8398, 0.8398]]}}, "values": {"formation_energy_eV_per_atom": -0.354, "energy_above_hull_meV_per_atom": 21, "cohesive_energy_eV_per_atom": 3.89, "band_gap_eV": 0.0, "states_at_fermi_level_per_eV_per_atom": 0.45, "unenhanced_sommerfeld_coefficient_mJ_per_K2_per_mol_of_atoms": 1.06, "density_g_per_cm3": 5.25, "volume_Å3_per_atom": 24.15, "magnetic_order": "none", "dimensions_of_bonding": 3, "is_polar": false, "nearest_neighbours_Å": {"Cu–Si": 2.37, "Ba–Cu": 3.14}, "neighbours": {"Ba": "7 Cu (1 at 3.14, 3 at 3.50 and 3 at 3.77 Å), 4 Si (1 at 3.24 and 3 at 3.41 Å) and 6 Ba at 4.05 Å [3 more Si at 3.82 Å]", "Cu": "3 Si at 2.37 Å and 4 Ba (1 at 3.14 and 3 at 3.50 Å)", "Si": "3 Cu at 2.37 Å and 4 Ba (1 at 3.24 and 3 at 3.41 Å) [3 more Ba at 3.82 Å]"}, "lowest_mixture_of_other_formulas": [{"formula": "BaCu2Si", "space_group": "P6_3/mmc", "share_of_atoms": 0.593, "formation_energy_eV_per_atom": -0.295, "structure_is_from": "Alexandria"}, {"formula": "Ba2CuSi3", "space_group": "Fddd", "share_of_atoms": 0.222, "formation_energy_eV_per_atom": -0.499, "structure_is_by_analogy": true}, {"formula": "Ba3Si2", "space_group": "P4_32_12", "share_of_atoms": 0.185, "formation_energy_eV_per_atom": -0.484, "structure_is_by_analogy": true}], "energy_above_that_mixture_meV_per_atom": 21}, "notes_on_the_results": {"notes": ["Another structure of this formula, one built by analogy with a form of BaAuSi, in space group P-6m2, lies 43 meV per atom above the crystal.", "Not all of this formula's structures in our list were calculated, and another may lie nearer to the crystal in energy than the one that is 43 meV per atom higher.", "The relaxed crystal is itself among the listed phases, one from Alexandria.", "No lower state came from starting with parallel or opposed spins."]}, "run_times": {"relaxation_and_ground_state": ["The learned potential PET-MAD, first guess at the structure, which DFT may not use (12 atoms): 10 s on 4 vCPUs (AMD EPYC).", "r²SCAN single point, 12 runs: from 7 s (12 atoms, 32 k-points, spin-polarised) to 1.9 min (24 atoms, 54 k-points, spin-polarised, light settings) on 4 vCPUs, summing to 7.9 min.", "r²SCAN relaxation (12 atoms, 128 k-points, 5 steps): 17 s on 4 vCPUs (Intel Xeon 6975P-C).", "r²SCAN single point with band energies (12 atoms, 250 k-points, bands at 58 k-points): 22 s on 4 vCPUs (AMD EPYC 9R45).", "Together these used 35 vCPU-minutes."]}}